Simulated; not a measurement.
{"formula": "Ti2O", "space_group": "P-3m1", "property": "electron–phonon coupling and superconductivity", "method": {"name": "Harmonic phonons and their coupling to the electrons by linear response in r²SCAN, without spin–orbit coupling, and then the isotropic Eliashberg equations, with an assumed μ* of 0.13, the conventional value (arXiv:cond-mat/9604124), which we take at the phonons' root mean square energy", "program": "dft", "known_error": "In our tests on 39 superconductors it gave 0.3 to 5.5 times the measured transition temperature, and typically 1.3 times, on 20 its λ was typically 1.5 times the value inferred from experiment, and a few metals that hardly superconduct, or don't, got transitions of up to 12 K."}, "notes": ["The mesh of phonons stands for a supercell 12 Å wide. The electrons' smearing of 0.4 eV, with which the phonons were calculated, can hide a weak charge-density wave. For the sums over the Fermi surface, the phonons and their coupling were interpolated onto a much denser mesh.", "With an eighth of the points on the mesh for the Fermi surface, λ comes out within 1%. The full mesh's density of states is within 3% of the converged one. The phonons' own mesh wasn't refined. At q = (0, 0, 0.5) and q = (0.5, 0, 0.5) in the reciprocal axes of the cell that is given, where a distortion would double the primitive cell, the phonons are merely interpolated, so an instability there could be missed.", "A transition temperature of zero means that none was found down to 0.1 K.", "The remaining notes are on the crystal's structure and ground state.", "A real form can lie above another if it is made at high pressure or temperature. DFT can also misrank two forms, as r²SCAN puts rutile above anatase, and hcp Co above bcc."], "caution": "The crystal's structure or ground state is in some doubt; see the notes after the results.", "values": {"electron_phonon_coupling_lambda": 0.24, "lambda_by_the_element_that_moves": {"Ti": 0.19, "O": 0.05}, "three_lowest_branches_share_of_lambda_percent": 31, "most_strongly_coupled_share_of_the_zone_that_gives_half_of_lambda_percent": 33, "superconducting_temperature_K": 0.0, "superconducting_temperature_at_other_mu_star_K": {"0.10": 0, "0.16": 0}, "superconducting_temperature_anisotropic_K": 0.0, "sommerfeld_coefficient_with_phonon_enhancement_mJ_per_K2_per_mol_of_formula_units": 2.7, "states_of_both_spins_at_fermi_level_per_eV_per_atom": 0.31, "plasma_energy_eV": 3.8, "root_mean_square_fermi_speed_1e6_m_per_s": 0.47, "coupling_weighted_logarithmic_mean_phonon_energy_meV": 33, "coupling_weighted_root_mean_square_phonon_energy_meV": 37, "lambda_times_mean_square_phonon_energy_meV2": 340, "phonon_energy_below_which_half_of_lambda_lies_meV": 34, "highest_phonon_energy_meV": 65}, "structure": {"cell": {"a": 2.952, "c": 4.813}, "sites": [["Ti", "2d", "1/3", "2/3", 0.2688], ["O", "1a", 0, 0, 0]], "relaxed_in": "r²SCAN", "starting_structure": "a calculated one from the Materials Project"}, "ground_state": {"method": "r²SCAN", "program": "dft", "energy_above_hull_meV_per_atom": 6, "magnetic_order": "none"}, "notes_on_the_results": {"notes": ["The remaining notes are on the crystal's structure and ground state.", "The crystal lies 6 meV per atom above another structure of this formula, one built by analogy with a form of Ti₆O₂N, in space group Pnnm."]}, "run_times": {"this_property": ["r²SCAN single point (3 atoms, 320 k-points): 5 s on 4 vCPUs (AMD EPYC).", "r²SCAN relaxation (3 atoms, 1,352 k-points, 4 steps): 8 s on 4 vCPUs (AMD EPYC).", "r²SCAN relaxation (3 atoms, 6,776 k-points, 4 steps): 10 s on 16 vCPUs (AMD EPYC).", "r²SCAN DFPT electron–phonon coupling with its ground state, Boltzmann resistivity and Eliashberg equations (3 atoms, 1,296 k-points, 48-point q-mesh, 24,576-point fine k- and q-mesh): 28 min on 16 vCPUs (AMD EPYC).", "Together these used 7.5 vCPU-hours."]}}